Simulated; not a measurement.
{"formula": "La10Si8O3", "space_group": "P6/mmm", "property": "dilute substitutional solute", "of": {"solute": "Al"}, "method": {"name": "r²SCAN supercell, relaxed in a fixed cell and corrected for its strain", "program": "dft", "known_error": "In pure non-magnetic metals, plain r²SCAN missed 22 measured heats of solution by 0.13 eV on average and up to 0.5, 32 changes of volume by 0.6 Å³ and up to 3.8, with transition metals' the worst, and 18 bindings with a vacancy by 0.07 eV and up to 0.2, and all three heats at saturation were 0.3 to 0.7 eV too high; no compound was checked."}, "notes": ["One atom of Al took the place of one of Si or La or O in a supercell of 63 atoms that repeats every 11.0 Å, and the atoms were relaxed in the fixed cell. Each of six unlike sites was calculated.", "An element's sites are numbered in the order in which the structure lists them."], "caution": "Some of these results are doubtful; see the notes after them.", "structure": {"cell": {"a": 10.982, "c": 4.679}, "sites": [["La", "1a", 0, 0, 0], ["La", "3g", 0.5, 0, 0.5], ["La", "6l", 0.2097, 0.4194, 0], ["Si", "2d", "1/3", "2/3", 0.5], ["Si", "6k", 0.2172, 0, 0.5], ["O", "3f", 0.5, 0, 0]], "relaxed_in": "r²SCAN", "starting_structure": "a measured one from the Crystallography Open Database"}, "values": {"replaces": "Si", "site": ["Si", "6k", 0.2172, 0, 0.5], "heat_of_solution_from_its_element_eV": -0.48, "chemical_potential_of_the_replaced_atom_for_that_heat_from_its_element_eV": -1.13, "heat_of_solution_at_saturation_eV": 0.18, "change_of_volume_Å3_per_solute_atom": 6.8}, "ground_state": {"method": "r²SCAN", "program": "dft", "energy_above_hull_meV_per_atom": 8, "magnetic_order": "none"}, "notes_on_the_results": {"notes": ["Its heat of solution on Si2 is −0.48 eV, counted from fcc Al (space group Fm-3m), so dissolving it gives off heat. That is for the growth of the host that favours the solute most, with a chemical potential, counted from the element at 0 K, of −1.13 eV for Si, in equilibrium with solid LaSi from the Materials Project and solid La₄Si₃ (structure by analogy). The heat would be 0.04 eV on Si1, 0.60 eV on La2, 1.09 eV on La3, 2.30 eV on O and 3.39 eV on La1, in the growth that favours each. So those differences needn't be site preferences. The Al prefers the site of Si2 to that of La2 by 1.59 eV where the host is grown poorest in Si or O, and the site of Si2 to that of La2 by 0.57 eV where it is poorest in La. At saturation the heat on Si2 is 0.18 eV, with chemical potentials, counted from the elements at 0 K, of −0.66 eV for Al and −1.13 eV for Si, in equilibrium with solid LaSi from the Materials Project, solid La₄Si₃ (structure by analogy) and solid La₃Al₂Si₂ (structure by analogy). That heat depends on how stable solid La₄Si₃ and solid La₃Al₂Si₂ really are, for which only a predicted structure was used. The higher the heat at saturation, the less dissolves.", "With the Al on Si2, relaxing moves the nearest atoms: 2 Si by 0.06 Å outwards. The Al stays on the site, and as nearest neighbours has 2 Si at 2.45 Å. By the cell's stress and the host's bulk modulus, each atom of Al would swell the crystal by 6.8 Å³, or 29% of a mean atom's volume. The solute is set against the supercell relaxed without it, which lies 0.07 eV under the undistorted crystal. This state has no moments, and no run started with one on the solute.", "On Si1 the Al would change the volume by +5.3 Å³, and has 9 La at 3.13 to 3.39 Å. On La2 it would change the volume by −26.2 Å³, and has 2 O at 1.98 Å. On La3 it would change the volume by −5.3 Å³, ends 0.91 Å off the site, and has 4 Si at 2.82 Å and 1 La at 3.22 Å.", "With the Al on O, a check fails. Of the 46 atoms over 5.3 Å away, it moves 1 by more than the 0.5 Å that is allowed. The largest such move is O's 0.66 Å, so the supercell may be too small for it, or the crystal unstable. That bears only on a much dearer site's figure.", "No site between the atoms was calculated. Each cell was relaxed again after the Al had been pushed 0.3 Å off its place, so that no symmetry could hold it. That lowered the cell's energy by 0.05 eV for the lone Al on Si1, 0.09 eV for the lone Al on La2, 0.56 eV for the lone Al on O and 0.23 eV for the lone Al on La1, and the results above are for those forms. A lower form may still have been missed. Zero-point motion and the entropy of vibrations are left out."]}, "run_times": {"this_property": ["Choice of a supercell: 3 s on 16 vCPUs (AMD EPYC).", "r²SCAN single point, 20 runs: from 15 s (21 atoms, 324 k-points) to 6.4 min (63 atoms, 108 k-points) on 16 vCPUs (AMD EPYC), summing to 64 min.", "r²SCAN relaxation in a fixed cell, 22 runs (63 atoms, 18 k-points): from 16 s (4 steps) to 7.0 min (19 steps) on 16 vCPUs, summing to 39 min.", "Together these used 27 vCPU-hours.", "Its runs, timed or not, include those on the perfect crystal, but not any shared ones behind its elements' energies and its competing phases."]}}